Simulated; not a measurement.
{"formula": "Co4RhPt3", "space_group": "C2/m", "property": "magnetocrystalline anisotropy and orbital moments", "method": {"name": "r²SCAN with spin–orbit coupling, in the projected form, by second variation, summed by tetrahedra, without the spins' canting", "program": "dft", "known_error": "On 20 ferromagnetic metals in our tests, given their measured structures and orders, it had the measured easy direction for 16 and the anisotropy constant within a factor of two for 10, but another order can reverse its sign. r²SCAN has no unique form for spins that can tilt. On 60 random magnets with small cells, in the DFT code but with smearing, older PAW data and coarser k-meshes, the spin–orbit part in its multicollinear form, which we trust less, differed from the projected form's by a median of 21%, and had the other sign for 6."}, "notes": ["The anisotropy field is 2K/M, the magnetic hardness is √(K/μ₀M²), and the bound on the energy product is for a coercivity as large as that field.", "With so heavy an element, second variation can be a third off a self-consistent result.", "The anisotropy is for 0 K, and includes the dipolar energy. We haven't tested the orbital moments against measurements.", "An element's sites are numbered as they come in the structure.", "The remaining notes are on the crystal's structure and ground state.", "r²SCAN puts the magnetic metals Cr, Fe and Co too low in energy beside many of their compounds, so one that has been made can seem unstable, most of all where that element is among its competing phases.", "r²SCAN can give a metal moments that are too large, or that the real one lacks, and can choose the wrong order."], "structure": {"cell": {"a": 17.596, "b": 2.685, "c": 4.607, "beta": 104.69}, "sites": [["Co", "4i", 0.2471, 0, 0.2813], ["Co", "4i", 0.369, 0, 0.7056], ["Rh", "2a", 0, 0, 0], ["Pt", "2d", 0, 0.5, 0.5], ["Pt", "4i", 0.1342, 0, 0.7983]], "relaxed_in": "r²SCAN", "starting_structure": "a calculated one from the Alexandria database"}, "values": {"anisotropy_constant_MJ_per_m3": 3.81, "anisotropy_energy_meV_per_magnetic_atom": 0.63, "easy_axis": "[0.56 0 1]", "hard_axis": "b", "direction_is_clear_of_the_k_point_error": true, "anisotropy_field_T": 8.9, "magnetic_hardness_parameter": 2.03, "bound_on_the_energy_product_kJ_per_m3": 231, "spin_magnetisation_T": 1.08, "orbital_moments_μB": {"spins along [0.56 0 1]": {"Co1": 0.085, "Co2": 0.079, "Rh": 0.036, "Pt1": 0.036, "Pt2": 0.102}, "spins along [−0.06 0 1]": {"Co1": 0.064, "Co2": 0.075, "Rh": 0.052, "Pt1": 0.043, "Pt2": 0.082}}}, "ground_state": {"method": "r²SCAN", "program": "dft", "energy_above_hull_meV_per_atom": 63, "magnetic_order": "ferromagnetic"}, "notes_on_the_results": {"notes": ["Spin–orbit coupling is added to the collinear state by second variation. In r²SCAN the spin moments within atomic spheres are Co1 2.13, Co2 2.16, Rh 0.63, Pt1 0.26, Pt2 0.41 μB. The magnetic atoms are taken to be those of Co1 and Co2.", "The easiest direction is [0.56 0 1]. Spins along [−0.06 0 1] cost 0.63 meV per magnetic atom more, and along b, the hardest, 0.91. The barrier between the first two is K = 3.81 MJ/m³, to within about 0.31 from the k-points and how they are summed.", "In meV per magnetic atom, the energy along [−0.06 0 1] less that along [0.56 0 1] is made of +0.56 from spin–orbit coupling in second variation with smearing, +0.07 from removing the smearing and +0.00 from the dipolar fields between the atoms (without a sample's shape). Half the change in each element's spin–orbit energy is Co +0.26, Rh −0.08, Pt +0.40. That splits what two elements cause together equally between them, and would add up to the first part if second order were exact.", "Orbital moments are means over a site's atoms, projected on orthogonalised (Löwdin) atomic orbitals, in second variation, and positive where parallel to the atom's spin.", "The dipolar part is summed over the spin density of the run without spin–orbit coupling. It leaves out each atom's field on itself, taking an atom to be all the points that lie nearest to it.", "In its projected form, r²SCAN sees the spin density only along the direction that is being tested, so a tilt of the spins away from that direction has no exchange field. Symmetry lets the spins cant when they lie along some of these directions. The projected form leaves out the energy of that canting, which can exceed the whole anisotropy, and reverse its sign.", "The finest k-mesh has 10,935 points. The directions' energies are summed on it by tetrahedra, which have no smearing but converge more slowly with the k-mesh. The density, the spin and orbital moments and the elements' shares have a Gaussian smearing of 0.1 eV. The PAW data and the cutoff, of 627 eV, are the defaults of the DFT code."]}, "run_times": {"this_property": ["r²SCAN single point (8 atoms, 405 k-points, spin-polarised): 35 s on 8 vCPUs (Intel Xeon).", "NumPy and SciPy, dipolar sum over the spin density: 2 s on 8 vCPUs (Intel Xeon).", "r²SCAN single point with force-theorem magnetic anisotropy, continued from the converged state, 2 runs (8 atoms, 405 k-points, spin-polarised): 4.5 min (3,240-point k-mesh for the non-self-consistent bands) and 12 min (10,935-point k-mesh for the non-self-consistent bands) on 8 vCPUs (Intel Xeon).", "Together these used 2.3 vCPU-hours."]}}